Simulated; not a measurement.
{"formula": "MgInGaTe4", "space_group": "I-4", "property": "Seebeck coefficient against doping and temperature", "of": {"carriers": "holes"}, "method": {"name": "Boltzmann equation at a constant relaxation time, on r²SCAN's bands with spin–orbit coupling and without rVV10", "program": "The DFT code and BoltzTraP2 26.3.1", "known_error": "In our only tests with gaps over 1 eV in r²SCAN, on three oxides and TiCoSb, whose gaps reach 2.2 eV, it fell short of all 14 measured coefficients, typically by a third."}, "notes": ["BoltzTraP2 interpolated the bands from 267 k-points that symmetry leaves distinct, and misses further points near the edges by about 1 meV.", "Each mass is that of one parabolic band with as many holes and the same conductivity or Seebeck coefficient.", "The values without an axis are for grains of all orientations side by side.", "While one sign of carrier conducts, the coefficient depends on how the relaxation time changes with energy, and not on its length. The second set of values has scattering in proportion to the density of states, which in doped crystals missed measurements by more, nearly always falling short, and sometimes had the wrong sign.", "The highest power factor is sought among the dopings of 10¹⁷ to 10²¹ per cm³ that give the coefficient the carriers' own sign, and leave the Fermi level within 0.5 eV of the gap.", "Doping only moves the Fermi level in the static crystal's bands, which is crude at 10²¹ per cm³. Phonon drag and polarons are left out, and whether the crystal can be so doped or so heated isn't calculated.", "The remaining notes are on the crystal's structure and ground state.", "The gap in r²SCAN+rVV10 is typically 20 to 30% too narrow, by our tests.", "With spin–orbit coupling a gap in r²SCAN+rVV10 is usually too narrow, so it needn't be nearer the real one than the gap without."], "structure": {"cell": {"a": 6.189, "c": 12.177}, "sites": [["Mg", "2a", 0, 0, 0], ["In", "2c", 0, 0.5, 0.25], ["Ga", "2b", 0, 0, 0.5], ["Te", "8g", 0.2128, 0.2621, 0.6313]], "relaxed_in": "r²SCAN+rVV10", "starting_structure": "a calculated one, made by putting other elements into a structure from the Materials Project or the Crystallography Open Database and relaxing it with the learned potential PET-OMat"}, "values": {"net_doping_per_cm3": [1e+18, 1e+19, 1e+20, 1e+21], "seebeck_coefficient_microvolt_per_K": {"300 K": [492, 296, 124, 38], "600 K": [588, 391, 204, 75], "900 K": [649, 452, 260, 106]}, "seebeck_coefficient_with_scattering_by_density_of_states_microvolt_per_K": {"300 K": [438, 244, 82, 11], "600 K": [528, 331, 146, 24], "900 K": [581, 384, 192, 42]}, "seebeck_coefficient_by_axis_microvolt_per_K": {"a": {"300 K": [491, 295, 124, 38], "600 K": [588, 391, 204, 74], "900 K": [648, 451, 259, 104]}, "c": {"300 K": [494, 298, 125, 38], "600 K": [590, 393, 205, 75], "900 K": [651, 453, 261, 108]}}, "conductivity_over_relaxation_time_1e18_per_ohm_m_s": {"300 K": [0.045, 0.45, 4.3, 33], "600 K": [0.041, 0.41, 4.0, 32], "900 K": [0.038, 0.38, 3.7, 30]}, "conductivity_over_relaxation_time_by_axis_1e18_per_ohm_m_s": {"a": {"300 K": [0.046, 0.45, 4.3, 33], "600 K": [0.042, 0.41, 4.0, 32], "900 K": [0.038, 0.38, 3.7, 30]}, "c": {"300 K": [0.044, 0.44, 4.3, 34], "600 K": [0.041, 0.41, 4.0, 33], "900 K": [0.038, 0.38, 3.7, 31]}}, "undoped_seebeck_coefficient_microvolt_per_K": {"900 K": -63}, "undoped_seebeck_coefficient_with_scattering_by_density_of_states_microvolt_per_K": {"900 K": -39}, "undoped_seebeck_coefficient_by_axis_microvolt_per_K": {"a": {"900 K": -157}, "c": {"900 K": 192}}, "undoped_conductivity_over_relaxation_time_1e18_per_ohm_m_s": {"900 K": 0.00072}, "undoped_conductivity_over_relaxation_time_by_axis_1e18_per_ohm_m_s": {"a": {"900 K": 0.00079}, "c": {"900 K": 0.00058}}, "undoped_carriers_of_each_sign_per_cm3": {"900 K": 9100000000000000.0}, "fermi_level_below_the_valence_band_top_eV": {"300 K": [-0.08, -0.02, 0.07, 0.3], "600 K": [-0.22, -0.1, 0.03, 0.28], "900 K": [-0.39, -0.21, -0.02, 0.26]}, "conductivity_mass_in_electron_masses": {"300 K": [0.62, 0.63, 0.66, 0.84], "600 K": [0.68, 0.68, 0.71, 0.87], "900 K": [0.75, 0.75, 0.77, 0.92]}, "seebeck_mass_in_electron_masses": {"300 K": [0.99, 0.99, 1.0, 1.3], "600 K": [1.0, 1.0, 1.1, 1.3], "900 K": [1.1, 1.1, 1.1, 1.3]}, "highest_power_factor_over_relaxation_time_1e10_W_per_m_K2_s": {"300 K": 6.6, "600 K": 19, "900 K": 35}, "doping_at_that_power_factor_per_cm3": {"300 K": 9e+19, "600 K": 4e+20, "900 K": 6e+20}, "seebeck_coefficient_at_that_power_factor_microvolt_per_K": {"300 K": 129, "600 K": 121, "900 K": 133}, "gap_of_these_bands_eV": 1.5}, "ground_state": {"method": "r²SCAN+rVV10", "program": "dft", "energy_above_hull_meV_per_atom": 0, "magnetic_order": "none"}, "notes_on_the_results": {"notes": ["The bands have a gap of 1.50 eV, against a gap of 1.75 eV without spin–orbit coupling.", "Within 0.3 eV of their top, the valence bands have maxima at Γ (one valley, shared by 2 bands).", "The undoped values hang on the gap, and the coefficient above all on the assumption that electrons and holes have the same relaxation time. At 900 K they hold only for a perfect crystal, since a real one's defects can outnumber so few carriers. At 300 and 600 K the gap is too wide for the sums to give them."]}, "run_times": {"this_property": ["r²SCAN single point, 2 runs (7 atoms): 4 s (36 k-points) and 10 s (200 k-points) on 4 vCPUs (AMD EPYC 9R45).", "r²SCAN single point with band energies, 2 runs (7 atoms, 36 k-points): 13 s (bands at 62 k-points) and 16 s (bands at 27 k-points) on 4 vCPUs (AMD EPYC).", "r²SCAN+SOC single point with band energies, 4 runs (7 atoms, 36 k-points): from 10 s (bands at 34 k-points) to 72 s (bands at 150 k-points) on 16 vCPUs, summing to 2.4 min.", "BoltzTraP2, band interpolation and Boltzmann transport (7 atoms, 14 bands, 267 irreducible k-points): 17 s on 4 vCPUs (AMD EPYC).", "BoltzTraP2, band interpolation and search for valleys (7 atoms, 14 bands, 267 irreducible k-points): 14 s on 4 vCPUs (AMD EPYC).", "Together these used 43 vCPU-minutes."]}}